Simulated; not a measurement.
{"formula": "FePd3", "space_group": "Pm-3m", "property": "relaxed structure and ground state", "method": {"name": "PBE", "program": "dft", "in_general": "The crystal is relaxed with density functional theory in a plane-wave PAW code, using PBE, a GGA functional, with spin. DFT starts from a learned potential's guess (PET-MAD or PET-OMat) where that lies near the starting structure, and from the starting structure too where the guess goes far. A few collinear magnetic orders are tried wherever a moment survives, and the relaxation keeps the starting symmetry unless such an order lowers it. All this is at 0 K, for perfectly ordered crystals, without zero-point energy, spin–orbit coupling, a Hubbard U or long-range dispersion forces."}, "values": {"volume_Å3_per_atom": 14.72, "density_g_per_cm3": 10.58, "formation_energy_eV_per_atom": -0.103, "band_gap_eV": 0.0, "magnetic_order": "ferromagnetic", "net_spin_moment_μB_per_formula_unit": 4.31, "largest_atomic_spin_moment_μB": 3.35}, "structure": {"cell": {"a": 3.89}, "sites": [["Fe", "1a", 0, 0, 0], ["Pd", "3c", 0, 0.5, 0.5]], "relaxed_in": "PBE", "starting_structure": "a calculated one from the Materials Project", "before_relaxation": {"space_group": "Pm-3m", "cell": {"a": 3.865}, "sites": [["Fe", "1a", 0, 0, 0], ["Pd", "3c", 0, 0.5, 0.5]]}}, "notes_on_the_results": {"notes": ["Relaxed FePd₃: space group Pm-3m, 4 atoms in the primitive cell, 14.72 Å³ per atom, 10.58 g/cm³", "Neighbours: Fe has 12 Pd at 2.75 Å [cuboctahedron]. Pd has 4 Fe at 2.75 Å and 8 Pd at 2.75 Å [cuboctahedron]. The shortest Fe–Fe distance is 3.89 Å.", "Formation energy: −0.103 eV per atom, from ferromagnetic bcc Fe (space group Im-3m) and fcc Pd (space group Fm-3m).", "Magnetism: ferromagnetic, with a net moment of 4.31 μB per formula unit (μ₀M = 0.854 T). The moments within atomic spheres, whose radii are about 0.4 of each atom's shortest bond and so grow with it, are Fe 3.35, Pd 0.35 μB.", "This is the lowest state found from seven collinear starts. On the structure relaxed from parallel spins, rougher runs with fewer k-points give the states these energies in meV per Fe, by the share of Fe–Fe pairs that are opposed: parallel, 0; 1/3 at 3.89 Å, +49; 2/3 at 3.89 Å, +58; 1/6 at 3.89 Å, +63; all at 3.89 Å, +144. With each relaxed and with the full k-points, the best other state lies 52 meV per Fe higher. The list leaves out the state without moments, which lies at +1463.", "Band gap (PBE): none, so it is a metal. The density of states at the Fermi level, averaged over about 0.1 eV, is 0.66 per eV per atom. Its spin polarisation is 48%, in favour of the minority spin."]}, "run_times": {"this_calculation": ["PBE single point, 11 runs: from 3 s (4 atoms, 256 k-points, spin-polarised) to 28 s (8 atoms, 810 k-points, spin-polarised) on 4 vCPUs, summing to 1.8 min.", "PBE relaxation, 2 runs (4 atoms, spin-polarised, 5 steps): 5 s (686 k-points) and 14 s (3,456 k-points) on 4 vCPUs (AMD EPYC).", "PBE relaxation (8 atoms, 810 k-points, spin-polarised, 5 steps): 12 s on 16 vCPUs (AMD EPYC).", "PBE single point (4 atoms, 9×9×9 k-mesh, spin-polarised, light settings): 6 s on 4 vCPUs (Intel Xeon).", "PBE single point with band energies (4 atoms, 3,456 k-points, bands at 140 k-points, spin-polarised): 9 s on 4 vCPUs (AMD EPYC).", "Together these used 13 vCPU-minutes."]}}